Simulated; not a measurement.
{"formula": "Ag3Cu3P2S8", "space_group": "P1", "property": "point defect", "of": {"defect": "S vacancy", "site": ["S", "1a", 0.4005, 0.5022, 0.7772]}, "method": {"name": "DD-RSH-CAM supercell at one k-point, with the atoms held where r²SCAN left them after a search in PBEsol, and corrected for its size", "program": "VASP 6.6.1, with our DFT code for the band gap and the permittivities, and pydefect 0.10.1 for the correction", "known_error": "Seven anion vacancies' levels were 0.2 eV from measured ones on average."}, "notes": ["Only the nearest neighbours are listed, so longer bonds may be left out.", "The remaining notes are on the crystal's structure and ground state.", "r²SCAN puts Cu's and Ag's filled d levels too high, so such a compound's gap is typically 0.6 to 1.1 eV too narrow, and can close."], "caution": "Some of these results are doubtful; see the notes after them.", "structure": {"cell": {"a": 6.261, "b": 6.365, "c": 7.705, "alpha": 89.59, "beta": 89.63, "gamma": 89.48}, "sites": [["Ag", "1a", 0, 0, 0], ["Ag", "1a", 0.0079, 0.474, 0.7398], ["Ag", "1a", 0.4834, 0.2983, 0.4914], ["Cu", "1a", 0.0023, 0.4863, 0.2464], ["Cu", "1a", 0.4877, 0.8577, 0.7512], ["Cu", "1a", 0.494, 0.8416, 0.2468], ["P", "1a", 0.4944, 0.3482, 0.0019], ["P", "1a", 0.9805, 0.974, 0.4919], ["S", "1a", 0.313, 0.9351, 0.4967], ["S", "1a", 0.3624, 0.5026, 0.2161], ["S", "1a", 0.4001, 0.0326, 1.0012], ["S", "1a", 0.4005, 0.5022, 0.7772], ["S", "1a", 0.821, 0.363, 0.0141], ["S", "1a", 0.8521, 0.8471, 0.7159], ["S", "1a", 0.859, 0.8161, 0.278], ["S", "1a", 0.8894, 0.2846, 0.4752]], "relaxed_in": "r²SCAN", "starting_structure": "a calculated one from the Materials Project"}, "values": {"host_band_gap_eV": 2.78, "stable_charges": [0], "further_charges_may_be_stable": true, "transition_levels": []}, "ground_state": {"method": "r²SCAN", "program": "our DFT code", "energy_above_hull_meV_per_atom": 6, "magnetic_order": "none"}, "notes_on_the_results": {"notes": ["Charges from +2 to 0 were calculated, in a supercell of 64 atoms whose images lie 11.8 Å apart. There, at one mean-value k-point, away from Γ, VASP relaxed nine defect structures with PBEsol, and then, with r²SCAN, the best at each charge that the defect held. A relaxation stops, often at its first step in the second functional, once it is predicted to gain under 4 meV more in the first or 8 meV in the second, and that gain is counted. One that runs out of steps may have up to 50 meV left. The size correction (after Kumagai and Oba) uses a static permittivity of 9.3 to 9.9 by axis. Of three sites it is on the one that is lowest at a charge of +2, by 0.13 and 0.21 eV in PBEsol. Its other charges were started only there, and on another site its levels may differ. Of the eight sites that S has, only three were calculated.", "VASP then ran DD-RSH-CAM on one of the defect's structures and on the perfect cell, with the atoms held. Those are the states that were stable in r²SCAN or might become so, and the hybrid hasn't tested any other charge. The valence-band top is the perfect cell's highest level, moved by r²SCAN's step from its k-point to the true top, and the gap of 2.8 eV is DD-RSH-CAM's by our DFT code. DD-RSH-CAM's share of exact exchange falls from 100% at short range to 13% at long range, which is the inverse of the crystal's electronic permittivity, and is half way between at 0.4 Å. In our tests DD-RSH-CAM gives Cu₂O its measured gap, but makes those of CuCl, CuBr and CuI 0.5 to 0.8 eV too wide.", "The defect seems to be neutral at every Fermi level, with no level found in the gap. No positive state was found to be stable in the gap. No negative state was found to be stable in the gap.", "Counting from the valence-band top, the study from r²SCAN's energies, in HSE06's gap of 2.3 eV, has no level in the gap.", "At a charge of 0, one Ag atom nearby moves 1.4 Å towards the site, and then has 1 P at 2.48 Å, 1 S at 2.55 Å and 2 Ag at 3.08 to 3.24 Å.", "No run was made at a negative charge, since the search stops where PBEsol shows no level of the defect's own for more electrons, so such a state isn't ruled out.", "The study in r²SCAN has these doubts, which the hybrid hasn't tested. A separate search, for the crystal's doping limits, found this defect lower, with a formation energy at the valence-band top of 4.84 eV at a charge of −2, though perhaps on another site. So a stable charge or a level may be missing or wrong here."]}, "run_times": {"this_property": ["Our DFT code, r²SCAN DFPT permittivity and Born charges with their ground state (16 atoms, 54 k-points, further k-points of its own for the field's response): 1.7 min on 16 vCPUs (AMD EPYC).", "Our DFT code, RPA@r²SCAN dielectric matrix at one q-point with its ground state (16 atoms, 2 k-points, 1,281 empty bands, 150 eV screening cutoff): 31 s on 16 vCPUs (AMD EPYC).", "Our DFT code, DD-RSH-CAM single point (16 atoms, 54 k-points): 3.3 min on 32 vCPUs (AMD EPYC).", "Our DFT code, DD-RSH-CAM's screened stand-in single point with band energies (16 atoms, 54 k-points, bands at 4 k-points): 4.5 min on 32 vCPUs (AMD EPYC).", "Our DFT code, r²SCAN single point (16 atoms, 36 k-points): 21 s on 4 vCPUs (AMD EPYC).", "Our DFT code, HSE06 single point with band energies (16 atoms, 54 k-points, bands at 4 k-points): 3.0 min on 32 vCPUs (AMD EPYC).", "Our DFT code, r²SCAN single point with band energies (16 atoms, 64 k-points, bands at 4 k-points): 13 s on 16 vCPUs (AMD EPYC).", "Our DFT code, r²SCAN DFPT Γ-point phonons, permittivity and Born charges with their ground state (16 atoms, 54 k-points, further k-points of its own for the field's response): 3.4 min on 16 vCPUs (AMD EPYC).", "pydefect, finite-size charge corrections, 6 runs: 2 to 3 s each on 4 vCPUs, summing to 15 s.", "Its runs, timed or not, include those on the perfect crystal, and the semilocal search for the defect's structures."]}}